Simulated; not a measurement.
{"material": "CdSe₀.₆₂₅Te₀.₃₇₅/InAs₀.₃₁₂₅Sb₀.₆₈₇₅ on MgS₀.₁₂₅Te₀.₈₇₅(110)", "family": "junctions between semiconductors of different families", "design": {"substrate": "MgS0.125Te0.875", "face": "110", "first": "CdSe0.625Te0.375", "second": "InAs0.3125Sb0.6875"}, "junction": "CdSe₀.₆₂₅Te₀.₃₇₅/InAs₀.₃₁₂₅Sb₀.₆₈₇₅ on MgS₀.₁₂₅Te₀.₈₇₅(110)", "substrate": "MgS0.125Te0.875", "face": "110", "method": "VASP. Each layer is strained to the substrate's lattice and relaxed in r²SCAN+rVV10. Its band edges are HSE06's, plus the shift that spin–orbit coupling gives the valence edge in r²SCAN. A superlattice of the two, relaxed in r²SCAN, lines them up. An alloy's conduction edge is the centre of its lowest unfolded valley. Its valence edge comes from the centre of its cell's three top levels, split again by the standard three-band formula, with its parents' calculated splitting under this strain and the cell's own strength of spin–orbit coupling.", "check_against_measurements": {"summary": "Against 14 measured junctions between families, the barrier for holes missed by 0.38 eV on average and by up to 0.75. Ten have germanium or its tin alloy as one side, six of them from one laboratory, and all ten steps came out too large in size. Only two join a III–V to a II–VI, and both came out about 0.2 eV too small. The other two, with silicon and copper chloride, came out 0.6 eV too small, and silicon-rich layers were left out of these rules after that was seen. Ten were measured on (001), where the offset depends on the interface's make-up, and all were calculated on (110). Barriers for electrons missed by 0.34 on average, their changes were no better than predicting none, and the gaps weren't scored.", "properties": {"barrier for holes": {"bar": "missed, with values 0.38 eV off on average against a bar of 0.34, though its error in a change is 0.17 where predicting no change has 0.49", "least_change_taken_as_resolved": "0.65 eV"}}, "failed": {"barrier for electrons": "an error in a change of 0.34 eV, against a bar of 0.17 and 0.33 for predicting no change"}}, "limits": "The atoms are at rest and the interfaces abrupt. Each layer is taken as coherent and uniform, whether or not it could be grown so. This method's gaps are mostly too small, by up to about 0.3 eV in cubic III–V compounds, 0.5 in cubic II–VI ones and 0.9 in ZnO, so it can close a narrow gap that is really open. Real interfaces between families mix and dope each other, which is left out. Against the centre of the top levels in cells of 256 atoms, in r²SCAN without spin–orbit coupling, an alloy's valence edge was mostly within 0.04 eV, but up to 0.12 too low in alloys of very unlike anions, whose highest, partly localised level lay up to 0.18 above it. The small cell also mixes the valleys, so the conduction edge can lie 0.3 eV above the cell's lowest level, and is then uncertain by about 0.1. A layer has next to no gap, so its conduction edge is in doubt.", "definition": "A barrier is the step in energy that a carrier meets in passing from the first layer into the second, as the mean of the superlattice's two interfaces. For electrons it is the second layer's conduction edge less the first's, and for holes the first layer's valence edge less the second's.", "barriers_eV": {"HSE06": {"electrons": -0.192, "holes": -0.87}, "HSE06 with spin–orbit coupling": {"electrons": -0.192, "holes": -0.897}}, "alignment_as_calculated": "of no ordinary type, since a layer has next to no gap", "first_layer": {"material": "CdSe0.625Te0.375", "cell": "one special quasirandom structure of 32 atoms", "unstrained_a_by_Vegards_law_A": 6.27, "mean_strain_in_plane_percent": 1.29, "strain_along_growth_axis_percent": -1.27, "mean_tensile_stress_in_plane_GPa": 1.0, "mean_bond_lengths_A": {"Cd–Se": 2.676, "Cd–Te": 2.818}, "band_gap_eV": {"HSE06": 1.211, "HSE06 with spin–orbit coupling": 1.053}, "HSE06_valleys_above_conduction_edge_eV": {"Γ": [0.0], "L": [1.51, 1.51, 1.66, 1.67], "X": [2.28, 2.28, 2.22], "Δ": [2.37, 2.37, 2.32]}, "splitting_of_top_two_valence_bands_from_its_parents_under_this_strain_eV": 0.085, "small_cells_own_highest_level_above_the_valence_edge_eV": 0.067, "structure_before_relaxing": {"cell_A": [[8.982, 0.0, 0.0], [0.0, 12.702, 0.0], [0.0, 0.0, 8.799]], "symbols": ["Cd", "Se", "Cd", "Se", "Cd", "Se", "Cd", "Se", "Cd", "Se", "Cd", "Se", "Cd", "Se", "Cd", "Te", "Cd", "Se", "Cd", "Se", "Cd", "Se", "Cd", "Te", "Cd", "Te", "Cd", "Te", "Cd", "Te", "Cd", "Te"], "positions_A": [[0.0, 0.0, 1.1], [0.0, 1.588, 3.3], [2.245, 3.176, 3.3], [2.245, 4.763, 1.1], [0.0, 0.0, 5.499], [0.0, 1.588, 7.699], [2.245, 3.176, 7.699], [2.245, 4.763, 5.499], [0.0, 6.351, 1.1], [0.0, 7.939, 3.3], [2.245, 9.526, 3.3], [2.245, 11.114, 1.1], [0.0, 6.351, 5.499], [0.0, 7.939, 7.699], [2.245, 9.526, 7.699], [2.245, 11.114, 5.499], [4.491, 0.0, 1.1], [4.491, 1.588, 3.3], [6.736, 3.176, 3.3], [6.736, 4.763, 1.1], [4.491, 0.0, 5.499], [4.491, 1.588, 7.699], [6.736, 3.176, 7.699], [6.736, 4.763, 5.499], [4.491, 6.351, 1.1], [4.491, 7.939, 3.3], [6.736, 9.526, 3.3], [6.736, 11.114, 1.1], [4.491, 6.351, 5.499], [4.491, 7.939, 7.699], [6.736, 9.526, 7.699], [6.736, 11.114, 5.499]]}, "structure_after_relaxing": {"cell_A": [[8.982, 0.0, 0.0], [0.0, 12.702, 0.0], [0.0, 0.0, 8.754]], "symbols": ["Cd", "Se", "Cd", "Se", "Cd", "Se", "Cd", "Se", "Cd", "Se", "Cd", "Se", "Cd", "Se", "Cd", "Te", "Cd", "Se", "Cd", "Se", "Cd", "Se", "Cd", "Te", "Cd", "Te", "Cd", "Te", "Cd", "Te", "Cd", "Te"], "positions_A": [[0.097, 0.09, 1.094], [0.033, 1.669, 3.243], [2.237, 3.185, 3.275], [2.207, 4.724, 1.094], [0.0, 0.212, 5.471], [0.033, 1.669, 7.699], [2.237, 3.185, 7.668], [2.192, 4.708, 5.471], [0.008, 6.28, 1.094], [0.042, 7.886, 3.248], [2.151, 9.539, 3.184], [2.22, 11.19, 1.094], [0.098, 6.387, 5.471], [0.042, 7.886, 7.695], [2.151, 9.539, 7.758], [2.218, 11.19, 5.471], [4.392, 0.053, 1.094], [4.456, 1.663, 3.245], [6.741, 3.078, 3.185], [6.782, 4.723, 1.094], [4.487, 0.167, 5.471], [4.456, 1.663, 7.698], [6.741, 3.078, 7.757], [6.775, 4.724, 5.471], [4.496, 6.1, 1.094], [4.458, 7.904, 3.247], [6.838, 9.422, 3.281], [6.759, 11.19, 1.094], [4.379, 6.206, 5.471], [4.458, 7.904, 7.695], [6.838, 9.422, 7.661], [6.761, 11.191, 5.471]]}}, "second_layer": {"material": "InAs0.3125Sb0.6875", "cell": "one special quasirandom structure of 32 atoms", "unstrained_a_by_Vegards_law_A": 6.389, "mean_strain_in_plane_percent": -0.59, "strain_along_growth_axis_percent": 0.46, "mean_tensile_stress_in_plane_GPa": -0.6, "mean_bond_lengths_A": {"In–As": 2.668, "In–Sb": 2.804}, "band_gap_eV": {"HSE06": 0.149, "HSE06 with spin–orbit coupling": -0.036}, "HSE06_valleys_above_conduction_edge_eV": {"Γ": [0.0], "L": [0.99, 0.99, 0.89, 0.92], "Δ": [1.65, 1.65, 1.58], "X": [1.69, 1.68, 1.6]}, "splitting_of_top_two_valence_bands_from_its_parents_under_this_strain_eV": 0.045, "small_cells_own_highest_level_above_the_valence_edge_eV": 0.008, "structure_before_relaxing": {"cell_A": [[8.982, 0.0, 0.0], [0.0, 12.702, 0.0], [0.0, 0.0, 9.068]], "symbols": ["In", "As", "In", "As", "In", "Sb", "In", "Sb", "In", "Sb", "In", "Sb", "In", "Sb", "In", "Sb", "In", "Sb", "In", "As", "In", "Sb", "In", "As", "In", "As", "In", "Sb", "In", "Sb", "In", "Sb"], "positions_A": [[0.0, 0.0, 1.133], [0.0, 1.588, 3.4], [2.245, 3.176, 3.4], [2.245, 4.763, 1.133], [0.0, 0.0, 5.667], [0.0, 1.588, 7.934], [2.245, 3.176, 7.934], [2.245, 4.763, 5.667], [0.0, 6.351, 1.133], [0.0, 7.939, 3.4], [2.245, 9.526, 3.4], [2.245, 11.114, 1.133], [0.0, 6.351, 5.667], [0.0, 7.939, 7.934], [2.245, 9.526, 7.934], [2.245, 11.114, 5.667], [4.491, 0.0, 1.133], [4.491, 1.588, 3.4], [6.736, 3.176, 3.4], [6.736, 4.763, 1.133], [4.491, 0.0, 5.667], [4.491, 1.588, 7.934], [6.736, 3.176, 7.934], [6.736, 4.763, 5.667], [4.491, 6.351, 1.133], [4.491, 7.939, 3.4], [6.736, 9.526, 3.4], [6.736, 11.114, 1.133], [4.491, 6.351, 5.667], [4.491, 7.939, 7.934], [6.736, 9.526, 7.934], [6.736, 11.114, 5.667]]}, "structure_after_relaxing": {"cell_A": [[8.982, 0.0, 0.0], [0.0, 12.702, 0.0], [0.0, 0.0, 9.077]], "symbols": ["In", "As", "In", "As", "In", "Sb", "In", "Sb", "In", "Sb", "In", "Sb", "In", "Sb", "In", "Sb", "In", "Sb", "In", "As", "In", "Sb", "In", "As", "In", "As", "In", "Sb", "In", "Sb", "In", "Sb"], "positions_A": [[-0.012, 0.097, 1.245], [-0.022, 1.673, 3.385], [2.151, 3.188, 3.314], [2.249, 4.769, 1.177], [0.002, 0.121, 5.558], [-0.016, 1.657, 7.956], [2.253, 3.294, 8.049], [2.247, 4.755, 5.647], [-0.005, 6.195, 1.144], [-0.012, 7.861, 3.389], [2.35, 9.391, 3.404], [2.239, 11.103, 1.171], [-0.1, 6.27, 5.671], [-0.015, 7.853, 7.963], [2.237, 9.506, 7.938], [2.239, 11.108, 5.633], [4.502, 0.03, 1.137], [4.503, 1.669, 3.387], [6.82, 3.263, 3.395], [6.736, 4.757, 1.166], [4.488, 0.058, 5.67], [4.509, 1.667, 7.959], [6.731, 3.365, 7.947], [6.73, 4.746, 5.639], [4.501, 6.252, 1.232], [4.51, 7.837, 3.384], [6.638, 9.416, 3.39], [6.744, 11.107, 1.173], [4.585, 6.324, 5.569], [4.509, 7.85, 7.954], [6.747, 9.534, 7.952], [6.742, 11.113, 5.632]]}}, "superlattice_before_relaxing": {"cell_A": [[8.982, 0.0, 0.0], [0.0, 12.702, 0.0], [0.0, 0.0, 35.662]], "symbols": ["Cd", "Se", "Cd", "Se", "Cd", "Se", "Cd", "Se", "Cd", "Se", "Cd", "Se", "Cd", "Se", "Cd", "Te", "Cd", "Se", "Cd", "Se", "Cd", "Se", "Cd", "Te", "Cd", "Te", "Cd", "Te", "Cd", "Te", "Cd", "Te", "Cd", "Se", "Cd", "Se", "Cd", "Se", "Cd", "Se", "Cd", "Se", "Cd", "Se", "Cd", "Se", "Cd", "Te", "Cd", "Se", "Cd", "Se", "Cd", "Se", "Cd", "Te", "Cd", "Te", "Cd", "Te", "Cd", "Te", "Cd", "Te", "In", "As", "In", "As", "In", "Sb", "In", "Sb", "In", "Sb", "In", "Sb", "In", "Sb", "In", "Sb", "In", "Sb", "In", "As", "In", "Sb", "In", "As", "In", "As", "In", "Sb", "In", "Sb", "In", "Sb", "In", "As", "In", "As", "In", "Sb", "In", "Sb", "In", "Sb", "In", "Sb", "In", "Sb", "In", "Sb", "In", "Sb", "In", "As", "In", "Sb", "In", "As", "In", "As", "In", "Sb", "In", "Sb", "In", "Sb"], "positions_A": [[0.097, 0.09, 1.094], [0.033, 1.669, 3.243], [2.237, 3.185, 3.275], [2.207, 4.724, 1.094], [0.0, 0.212, 5.471], [0.033, 1.669, 7.699], [2.237, 3.185, 7.668], [2.192, 4.708, 5.471], [0.008, 6.28, 1.094], [0.042, 7.886, 3.248], [2.151, 9.539, 3.184], [2.22, 11.19, 1.094], [0.098, 6.387, 5.471], [0.042, 7.886, 7.695], [2.151, 9.539, 7.758], [2.218, 11.19, 5.471], [4.392, 0.053, 1.094], [4.456, 1.663, 3.245], [6.741, 3.078, 3.185], [6.782, 4.723, 1.094], [4.487, 0.167, 5.471], [4.456, 1.663, 7.698], [6.741, 3.078, 7.757], [6.775, 4.724, 5.471], [4.496, 6.1, 1.094], [4.458, 7.904, 3.247], [6.838, 9.422, 3.281], [6.759, 11.19, 1.094], [4.379, 6.206, 5.471], [4.458, 7.904, 7.695], [6.838, 9.422, 7.661], [6.761, 11.191, 5.471], [0.097, 0.09, 9.848], [0.033, 1.669, 11.998], [2.237, 3.185, 12.029], [2.207, 4.724, 9.848], [0.0, 0.212, 14.225], [0.033, 1.669, 16.453], [2.237, 3.185, 16.422], [2.192, 4.708, 14.225], [0.008, 6.28, 9.848], [0.042, 7.886, 12.002], [2.151, 9.539, 11.938], [2.22, 11.19, 9.848], [0.098, 6.387, 14.225], [0.042, 7.886, 16.449], [2.151, 9.539, 16.512], [2.218, 11.19, 14.225], [4.392, 0.053, 9.848], [4.456, 1.663, 11.999], [6.741, 3.078, 11.939], [6.782, 4.723, 9.848], [4.487, 0.167, 14.225], [4.456, 1.663, 16.452], [6.741, 3.078, 16.511], [6.775, 4.724, 14.225], [4.496, 6.1, 9.848], [4.458, 7.904, 12.001], [6.838, 9.422, 12.035], [6.759, 11.19, 9.848], [4.379, 6.206, 14.225], [4.458, 7.904, 16.45], [6.838, 9.422, 16.416], [6.761, 11.191, 14.225], [8.969, 0.097, 18.753], [8.96, 1.673, 20.893], [2.151, 3.188, 20.822], [2.249, 4.769, 18.686], [0.002, 0.121, 23.066], [8.966, 1.657, 25.464], [2.253, 3.294, 25.557], [2.247, 4.755, 23.155], [8.977, 6.195, 18.653], [8.97, 7.861, 20.897], [2.35, 9.391, 20.913], [2.239, 11.103, 18.679], [8.882, 6.27, 23.179], [8.967, 7.853, 25.471], [2.237, 9.506, 25.447], [2.239, 11.108, 23.141], [4.502, 0.03, 18.645], [4.503, 1.669, 20.896], [6.82, 3.263, 20.903], [6.736, 4.757, 18.674], [4.488, 0.058, 23.178], [4.509, 1.667, 25.467], [6.731, 3.365, 25.455], [6.73, 4.746, 23.147], [4.501, 6.252, 18.74], [4.51, 7.837, 20.893], [6.638, 9.416, 20.899], [6.744, 11.107, 18.681], [4.585, 6.324, 23.077], [4.509, 7.85, 25.462], [6.747, 9.534, 25.46], [6.742, 11.113, 23.141], [8.969, 0.097, 27.83], [8.96, 1.673, 29.97], [2.151, 3.188, 29.899], [2.249, 4.769, 27.763], [0.002, 0.121, 32.143], [8.966, 1.657, 34.541], [2.253, 3.294, 34.634], [2.247, 4.755, 32.232], [8.977, 6.195, 27.73], [8.97, 7.861, 29.974], [2.35, 9.391, 29.99], [2.239, 11.103, 27.756], [8.882, 6.27, 32.256], [8.967, 7.853, 34.548], [2.237, 9.506, 34.524], [2.239, 11.108, 32.218], [4.502, 0.03, 27.722], [4.503, 1.669, 29.972], [6.82, 3.263, 29.98], [6.736, 4.757, 27.751], [4.488, 0.058, 32.255], [4.509, 1.667, 34.544], [6.731, 3.365, 34.532], [6.73, 4.746, 32.224], [4.501, 6.252, 27.817], [4.51, 7.837, 29.97], [6.638, 9.416, 29.976], [6.744, 11.107, 27.758], [4.585, 6.324, 32.154], [4.509, 7.85, 34.539], [6.747, 9.534, 34.537], [6.742, 11.113, 32.218]]}, "superlattice_after_relaxing": {"cell_A": [[8.982, 0.0, 0.0], [0.0, 12.702, 0.0], [0.0, 0.0, 35.662]], "symbols": ["Cd", "Se", "Cd", "Se", "Cd", "Se", "Cd", "Se", "Cd", "Se", "Cd", "Se", "Cd", "Se", "Cd", "Te", "Cd", "Se", "Cd", "Se", "Cd", "Se", "Cd", "Te", "Cd", "Te", "Cd", "Te", "Cd", "Te", "Cd", "Te", "Cd", "Se", "Cd", "Se", "Cd", "Se", "Cd", "Se", "Cd", "Se", "Cd", "Se", "Cd", "Se", "Cd", "Te", "Cd", "Se", "Cd", "Se", "Cd", "Se", "Cd", "Te", "Cd", "Te", "Cd", "Te", "Cd", "Te", "Cd", "Te", "In", "As", "In", "As", "In", "Sb", "In", "Sb", "In", "Sb", "In", "Sb", "In", "Sb", "In", "Sb", "In", "Sb", "In", "As", "In", "Sb", "In", "As", "In", "As", "In", "Sb", "In", "Sb", "In", "Sb", "In", "As", "In", "As", "In", "Sb", "In", "Sb", "In", "Sb", "In", "Sb", "In", "Sb", "In", "Sb", "In", "Sb", "In", "As", "In", "Sb", "In", "As", "In", "As", "In", "Sb", "In", "Sb", "In", "Sb"], "positions_A": [[0.092, 0.017, 1.063], [0.035, 1.561, 3.25], [2.241, 3.077, 3.281], [2.231, 4.675, 1.117], [-0.002, 0.118, 5.497], [0.03, 1.562, 7.733], [2.239, 3.075, 7.697], [2.195, 4.585, 5.493], [-0.002, 6.215, 1.17], [0.052, 7.762, 3.361], [2.153, 9.407, 3.194], [2.228, 11.068, 1.088], [0.098, 6.248, 5.558], [0.04, 7.782, 7.74], [2.157, 9.428, 7.741], [2.215, 11.088, 5.459], [4.39, -0.018, 1.193], [4.456, 1.567, 3.341], [6.738, 2.964, 3.118], [6.757, 4.663, 1.026], [4.491, 0.052, 5.544], [4.461, 1.563, 7.742], [6.743, 2.985, 7.75], [6.775, 4.594, 5.435], [4.498, 6.143, 0.934], [4.449, 7.766, 3.24], [6.836, 9.25, 3.334], [6.748, 11.094, 1.191], [4.382, 6.083, 5.482], [4.461, 7.783, 7.71], [6.836, 9.315, 7.673], [6.765, 11.082, 5.48], [0.09, -0.017, 9.89], [0.032, 1.551, 12.053], [2.237, 3.067, 12.041], [2.212, 4.619, 9.874], [-0.002, 0.13, 14.318], [0.014, 1.638, 16.561], [2.246, 3.204, 16.565], [2.196, 4.572, 14.246], [0.004, 6.16, 9.875], [0.042, 7.783, 12.01], [2.154, 9.434, 11.92], [2.216, 11.08, 9.832], [0.093, 6.219, 14.174], [0.025, 7.74, 16.387], [2.117, 9.43, 16.485], [2.208, 11.092, 14.2], [4.392, -0.065, 9.87], [4.457, 1.553, 12.004], [6.742, 2.963, 11.957], [6.778, 4.61, 9.864], [4.49, 0.047, 14.212], [4.474, 1.642, 16.387], [6.73, 3.132, 16.707], [6.774, 4.577, 14.264], [4.499, 6.011, 9.895], [4.456, 7.788, 12.076], [6.836, 9.314, 12.05], [6.757, 11.075, 9.863], [4.386, 6.061, 14.292], [4.471, 7.81, 16.511], [6.866, 9.362, 16.47], [6.77, 11.089, 14.237], [8.971, 0.155, 18.808], [8.953, 1.785, 20.896], [2.15, 3.291, 20.818], [2.239, 4.806, 18.653], [0.006, 0.215, 23.043], [8.971, 1.764, 25.427], [2.251, 3.407, 25.535], [2.249, 4.874, 23.137], [8.984, 6.246, 18.633], [8.962, 8.01, 20.813], [2.36, 9.529, 20.898], [2.22, 11.176, 18.631], [8.888, 6.404, 23.104], [8.969, 7.961, 25.429], [2.232, 9.625, 25.462], [2.244, 11.211, 23.149], [4.49, 0.082, 18.55], [4.51, 1.765, 20.799], [6.819, 3.385, 20.974], [6.746, 4.804, 18.739], [4.485, 0.174, 23.109], [4.506, 1.776, 25.418], [6.736, 3.467, 25.458], [6.731, 4.879, 23.181], [4.49, 6.235, 18.878], [4.519, 7.965, 20.9], [6.627, 9.589, 20.85], [6.756, 11.176, 18.56], [4.583, 6.452, 23.078], [4.507, 7.979, 25.448], [6.754, 9.648, 25.45], [6.738, 11.224, 23.132], [8.972, 0.214, 27.79], [8.962, 1.799, 29.913], [2.155, 3.312, 29.876], [2.247, 4.883, 27.735], [0.009, 0.231, 32.058], [8.971, 1.663, 34.479], [2.248, 3.276, 34.48], [2.25, 4.896, 32.2], [8.978, 6.317, 27.706], [8.968, 7.965, 29.973], [2.352, 9.496, 29.998], [2.239, 11.22, 27.769], [8.886, 6.424, 32.304], [8.967, 7.939, 34.653], [2.233, 9.589, 34.504], [2.244, 11.224, 32.22], [4.501, 0.151, 27.694], [4.503, 1.78, 29.964], [6.818, 3.385, 29.954], [6.739, 4.873, 27.732], [4.484, 0.191, 32.274], [4.504, 1.673, 34.642], [6.733, 3.329, 34.347], [6.733, 4.884, 32.182], [4.501, 6.357, 27.769], [4.512, 7.95, 29.903], [6.637, 9.529, 29.959], [6.746, 11.227, 27.743], [4.584, 6.473, 32.093], [4.504, 7.946, 34.478], [6.748, 9.597, 34.456], [6.739, 11.24, 32.189]]}, "run_times": ["r²SCAN+rVV10 relaxation of a strained layer in VASP, 2 runs (32 atoms): 1,618 to 1,810 s each on 16 vCPUs (AMD EPYC).", "r²SCAN and HSE06 levels of a strained layer in VASP, 2 runs (32 atoms): 2,161 to 2,785 s each on 16 vCPUs (AMD EPYC).", "r²SCAN levels of a strained layer, without and with spin–orbit coupling, in VASP, 2 runs (32 atoms): 800 to 866 s each on 16 vCPUs (AMD EPYC).", "r²SCAN relaxation of the superlattice in VASP (128 atoms): 6,014 s on 60 vCPUs (AMD EPYC)."]}